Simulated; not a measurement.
{"conductor": "W (bcc)", "boundary": "Σ9 (114)[1-10] symmetric tilt boundary", "disorientation_deg": 38.9, "guest": "H", "series": ["The resistance that guests add to the Σ9 (114)[1-10] symmetric tilt boundary of W (bcc)", "The resistance that H adds to conductors' grain boundaries"], "method": "Landauer transmission at zero bias between two semi-infinite perfect crystals, from plane-wave PAW DFT in our DFT code, in r²SCAN, PBEsol, LAK (the meta-GGA of Lebeda, Aschebrock and Kümmel) and PBEsol+SOC (with spin–orbit coupling), all on one structure. The junction's potential comes from a slab of 66 atoms, with about 15 Å or more of each crystal, k-points that span 38 Å or more, a Gaussian smearing of 0.1 eV and no search for lower electronic states. Each crystal's potential comes from a bulk run of its own. The plane waves fade out smoothly around 510 eV in r²SCAN, 480 eV in PBEsol, 570 eV in LAK and 480 eV in PBEsol+SOC. The conductance per area, G, is averaged over the electrons' energies at 300 K, with the atoms at rest, and is summed over 1,483 inequivalent k-points in r²SCAN, which the program refined. With G₁ and G₂ the perfect crystals' ballistic conductances, the specific resistance is 1/G − (1/G₁ + 1/G₂)/2, a formula that takes the arriving electrons' directions to be randomised. 1 fΩ m² is 10⁻¹⁵ Ω m². Those sizes and methods are of the cell with 4.69 guests per nm². The clean boundary has the same cutoffs, in its own repeat.", "structure_found_by": "The clean boundary is flat, ordered and at 0 K. 4,197 trials on interatomic potentials, ranked by the learned potential PET-MAD, proposed its forms. r²SCAN relaxed the best in a periodic bicrystal, whose boundaries are about 13 Å apart, and this is the lowest that ended soundly, or the simplest that ties with it. It was then set between two perfect crystals at r²SCAN's lattice, which were held at the offset of that bicrystal's grains, and r²SCAN relaxed the 19 Å between them again, in a slab with about 7 Å or more of each. At 1.17 guests per nm², a learned potential proposed the guest's sites, r²SCAN relaxed 7 of them, and the lowest sound one was taken. Each denser cell starts from that site in a smaller repeat, with no new search, so it needn't be the lowest form at its coverage, and whether it would form wasn't calculated. Every cell was relaxed as a bicrystal with guests at one of its two boundaries, whose grains could part and slide, and then between perfect crystals as the clean one was. The guests are an ordered array, and not a random one. The dilute guest had no moment over 0.1 μB, so no cell has spin.", "tests": "On 15 ordered grain boundaries in 11 conductors, 25 Å of each crystal in the slab changed the resistance by at most 0.5%. Relaxing a region about 10 Å thicker around each of those boundaries changed its resistance by at most 2%. As a second code, SIESTA with TBtrans repeated 200 of our smaller ordered boundaries in PBEsol, on the same structures and by the same formula. Of those, 95 had a guest, and 183 were drawn at random. It gave no result on 2 more. Our DFT code's whole resistance differed from SIESTA's by a median 1.3%, and by at most 20%. In seven null tests, in which the guest was the host's own atom in a shaken supercell, the resistance came within 1.5% of the clean boundary's, and our margin for a real change is twice that. Without the refined run, what the guests add in the main method moved by a median 0.2% of the clean boundary's resistance, and by at most 3%, in 51 cells of 19 cases. A null test at copper's coherent twin was then 3.6% off, so without that run the margin is 7% at a boundary that reflects under a tenth.", "lab_check": "We found no usable measurement of what a known amount of an impurity adds to a boundary's resistance. On elemental metals' clean boundaries this method missed its lab check, as in earlier studies, since real polycrystals resisted up to several times as much.", "the_dilute_site": {"about": "In r²SCAN, PBEsol and RPBE, on r²SCAN's structures, scaled to each method's lattice, at a fixed length and at 0 K. A negative energy favours the boundary over the guest's lowest site in the bulk. In 20 tests, twice the area moved such an energy by about 0.04 eV on average (3 to 6% of the mean size), and by 0.2 eV at most. The lab check above isn't of these energies.", "sort": "an added atom", "distance_from_the_boundary's_plane_A": 0.06, "segregation_energy_eV": {"r²SCAN": -1.07, "PBEsol": -1.12, "RPBE": -1.02}}, "by_coverage": [{"guests_per_nm2": 1.17, "guests'_spacing_along_their_rows_and_between_those_A": [9.0, 9.5], "doubts": ["Some of these results are doubtful; see the notes after them."], "results": {"r²SCAN": {"specific_resistance_fOhm_m2": 1.3, "conductance_per_fOhm_m2": 0.4075, "perfect_crystal's_ballistic_conductance_per_fOhm_m2": 0.87, "percent_of_channels_reflected": 53.1, "program's_estimate_of_the_k_sum's_error_in_the_conductance_percent": 0.8}, "PBEsol": {"specific_resistance_fOhm_m2": 1.21, "conductance_per_fOhm_m2": 0.4418, "perfect_crystal's_ballistic_conductance_per_fOhm_m2": 0.953, "percent_of_channels_reflected": 53.6, "program's_estimate_of_the_k_sum's_error_in_the_conductance_percent": 0.8}, "LAK": {"specific_resistance_fOhm_m2": 1.51, "conductance_per_fOhm_m2": 0.3554, "perfect_crystal's_ballistic_conductance_per_fOhm_m2": 0.765, "percent_of_channels_reflected": 53.5, "program's_estimate_of_the_k_sum's_error_in_the_conductance_percent": 0.8}, "PBEsol+SOC": {"specific_resistance_fOhm_m2": 1.57, "conductance_per_fOhm_m2": 0.3556, "perfect_crystal's_ballistic_conductance_per_fOhm_m2": 0.806, "percent_of_channels_reflected": 55.9, "program's_estimate_of_the_k_sum's_error_in_the_conductance_percent": 0.9}}, "clean_boundary's_specific_resistance_fOhm_m2": {"r²SCAN": 1.32, "PBEsol": 1.23, "LAK": 1.54, "PBEsol+SOC": 1.6}, "added_resistance_fOhm_m2": {"r²SCAN": -0.02, "PBEsol": -0.01, "LAK": -0.04, "PBEsol+SOC": -0.03}, "added_as_percent_of_the_clean": {"r²SCAN": -1, "PBEsol": -1, "LAK": -2, "PBEsol+SOC": -2}, "agreement": "The change is within our margin of 3% in every method.", "in_r²SCAN": {"guest's_neighbours_within_1.25_times_its_shortest_bonds_A": {"W": [1.97, 2.01, 2.13, 2.16]}, "widening_over_the_clean_boundary_A": 0.01, "grains'_slide_from_the_start_A": 0.0, "largest_change_in_a_distance_under_3.5_A_from_the_start_A": 0.02, "guest's_Bader_charge_e": -0.44}, "notes_on_the_results": {"doubts": ["In r²SCAN and PBEsol and LAK and PBEsol+SOC this cell or the clean one lacks the second, refined self-consistent run, so their difference is less sure.", "In the transmission's longer slab r²SCAN leaves a force of 0.12 eV/Å on a relaxed atom."]}}, {"guests_per_nm2": 2.35, "guests'_spacing_along_their_rows_and_between_those_A": [5.3, 8.1], "doubts": ["Some of these results are doubtful; see the notes after them."], "results": {"r²SCAN": {"specific_resistance_fOhm_m2": 1.32, "conductance_per_fOhm_m2": 0.4055, "perfect_crystal's_ballistic_conductance_per_fOhm_m2": 0.87, "percent_of_channels_reflected": 53.4, "program's_estimate_of_the_k_sum's_error_in_the_conductance_percent": 0.7}, "PBEsol": {"specific_resistance_fOhm_m2": 1.23, "conductance_per_fOhm_m2": 0.4386, "perfect_crystal's_ballistic_conductance_per_fOhm_m2": 0.951, "percent_of_channels_reflected": 53.9, "program's_estimate_of_the_k_sum's_error_in_the_conductance_percent": 0.7}, "LAK": {"specific_resistance_fOhm_m2": 1.5, "conductance_per_fOhm_m2": 0.3561, "perfect_crystal's_ballistic_conductance_per_fOhm_m2": 0.765, "percent_of_channels_reflected": 53.5, "program's_estimate_of_the_k_sum's_error_in_the_conductance_percent": 0.6}, "PBEsol+SOC": {"specific_resistance_fOhm_m2": 1.56, "conductance_per_fOhm_m2": 0.3574, "perfect_crystal's_ballistic_conductance_per_fOhm_m2": 0.808, "percent_of_channels_reflected": 55.8, "program's_estimate_of_the_k_sum's_error_in_the_conductance_percent": 0.8}}, "clean_boundary's_specific_resistance_fOhm_m2": {"r²SCAN": 1.32, "PBEsol": 1.23, "LAK": 1.54, "PBEsol+SOC": 1.6}, "added_resistance_fOhm_m2": {"r²SCAN": -0.01, "PBEsol": 0.0, "LAK": -0.04, "PBEsol+SOC": -0.04}, "added_as_percent_of_the_clean": {"r²SCAN": -1, "PBEsol": 0, "LAK": -3, "PBEsol+SOC": -2}, "agreement": "The change is within our margin of 3% in every method.", "in_r²SCAN": {"guest's_neighbours_within_1.25_times_its_shortest_bonds_A": {"W": [1.96, 2.02, 2.15, 2.16]}, "widening_over_the_clean_boundary_A": 0.03, "grains'_slide_from_the_start_A": 0.01, "largest_change_in_a_distance_under_3.5_A_from_the_start_A": 0.05, "guest's_Bader_charge_e": -0.43}, "notes_on_the_results": {"doubts": ["In r²SCAN and PBEsol and LAK and PBEsol+SOC this cell or the clean one lacks the second, refined self-consistent run, so their difference is less sure.", "In the transmission's longer slab r²SCAN leaves a force of 0.11 eV/Å on a relaxed atom."]}}, {"guests_per_nm2": 4.69, "guests'_spacing_along_their_rows_and_between_those_A": [4.5, 4.8], "doubts": ["Some of these results are doubtful; see the notes after them."], "results": {"r²SCAN": {"specific_resistance_fOhm_m2": 1.38, "conductance_per_fOhm_m2": 0.3955, "perfect_crystal's_ballistic_conductance_per_fOhm_m2": 0.871, "percent_of_channels_reflected": 54.6, "program's_estimate_of_the_k_sum's_error_in_the_conductance_percent": 0.6}, "PBEsol": {"specific_resistance_fOhm_m2": 1.27, "conductance_per_fOhm_m2": 0.4308, "perfect_crystal's_ballistic_conductance_per_fOhm_m2": 0.951, "percent_of_channels_reflected": 54.7, "program's_estimate_of_the_k_sum's_error_in_the_conductance_percent": 0.7}, "LAK": {"specific_resistance_fOhm_m2": 1.57, "conductance_per_fOhm_m2": 0.3474, "perfect_crystal's_ballistic_conductance_per_fOhm_m2": 0.765, "percent_of_channels_reflected": 54.6, "program's_estimate_of_the_k_sum's_error_in_the_conductance_percent": 0.7}, "PBEsol+SOC": {"specific_resistance_fOhm_m2": 1.49, "conductance_per_fOhm_m2": 0.3661, "perfect_crystal's_ballistic_conductance_per_fOhm_m2": 0.807, "percent_of_channels_reflected": 54.6, "program's_estimate_of_the_k_sum's_error_in_the_conductance_percent": 0.6}}, "clean_boundary's_specific_resistance_fOhm_m2": {"r²SCAN": 1.32, "PBEsol": 1.23, "LAK": 1.54, "PBEsol+SOC": 1.6}, "added_resistance_fOhm_m2": {"r²SCAN": 0.06, "PBEsol": 0.05, "LAK": 0.03, "PBEsol+SOC": -0.11}, "added_as_percent_of_the_clean": {"r²SCAN": 4, "PBEsol": 4, "LAK": 2, "PBEsol+SOC": -7}, "agreement": "The methods disagree on the sign.", "in_r²SCAN": {"guest's_neighbours_within_1.25_times_its_shortest_bonds_A": {"W": [1.96, 1.99, 2.01, 2.37]}, "widening_over_the_clean_boundary_A": 0.07, "grains'_slide_from_the_start_A": 0.03, "largest_change_in_a_distance_under_3.5_A_from_the_start_A": 0.23, "guest's_Bader_charge_e": -0.43}, "notes_on_the_results": {"doubts": ["The methods differ by more than twofold on what the guest adds, so its size is unsettled.", "In r²SCAN and PBEsol and LAK and PBEsol+SOC this cell or the clean one lacks the second, refined self-consistent run, so their difference is less sure.", "In the transmission's longer slab r²SCAN leaves a force of 0.10 eV/Å on a relaxed atom."]}}], "the_boundary": {"about": "In r²SCAN, for the clean boundary in the periodic bicrystal. A bond joins atoms within 3.83 Å. An atom is disturbed if its neighbours lie, as a root mean square, over a tenth of the shortest bond from their places in either grain.", "lattice_constants_A": [3.169, 3.169, 3.169], "energy_J_m2": 2.654, "excess_volume_A3_per_A2": 0.35, "repeat's_area_A2": 21.3, "the_boundary's_plane_is": "no mirror or glide plane", "disturbed_atoms_per_nm2": 28.2, "net_bonds_missing_per_nm2": 14.1, "shortest_distances_A": {"bicrystal": {"W–W": 2.59}, "bulk": {"W–W": 2.74}}}, "structure_at_4.69_guests_per_nm2": {"guest's_place_among_the_atoms_between_counted_from_0": 12, "repeat_in_the_plane_A": [[4.4816, 0.0, 0.0], [-2.2408, 4.7535, 0.0]], "lower_crystal": {"fills_the_heights_below_A": 3.235, "vectors_A": [[-4.4816, 0.0, 0.0], [-2.2408, -4.7535, 0.0], [2.2408, 2.1127, 0.7469]], "atoms_A": [["W", 1.121, 2.42, 6.596]]}, "atoms_between_A": [["W", 1.121, 3.475, 3.606], ["W", 1.121, 0.833, 4.354], ["W", -1.12, 2.949, 5.101], ["W", 3.362, 0.31, 5.844], ["W", 1.121, 2.42, 6.606], ["W", -1.12, 4.532, 7.339], ["W", 3.363, 1.899, 8.084], ["W", 1.121, 4.015, 8.821], ["W", 1.122, 1.354, 9.595], ["W", -1.122, 3.487, 10.35], ["W", 3.364, 0.795, 11.012], ["W", 1.122, 2.959, 11.763], ["H", 3.07, 0.388, 12.935], ["W", 3.381, 2.316, 13.151], ["W", 1.158, 0.202, 13.53], ["W", 1.139, 2.85, 14.562], ["W", 3.382, 0.703, 15.262], ["W", -1.101, 3.399, 15.984], ["W", 1.141, 1.263, 16.727], ["W", 1.141, 3.916, 17.489], ["W", 3.383, 1.795, 18.216], ["W", -1.1, 4.436, 18.976], ["W", 1.141, 2.32, 19.71], ["W", 3.382, 0.21, 20.472], ["W", -1.1, 2.848, 21.212], ["W", 1.141, 0.737, 21.965]], "upper_crystal": {"fills_the_heights_above_A": 22.332, "vectors_A": [[4.4816, 0.0, 0.0], [2.2408, 4.7535, 0.0], [-2.2408, -2.1127, 0.7469]], "atoms_A": [["W", 1.141, 2.322, 19.717]]}}, "run_times": ["r²SCAN relaxation between two leads, in our DFT code, 2 runs (43 to 44 atoms): 42 to 626 s each on 16 vCPUs (AMD EPYC, Intel Xeon).", "r²SCAN relaxation of a bicrystal and its third vector, in our DFT code (137 atoms): 17 s on one H100.", "r²SCAN relaxation of a bicrystal and its third vector, in our DFT code (136 atoms): 86 s on 32 vCPUs (AMD EPYC).", "r²SCAN relaxation between two leads, in our DFT code, 2 runs (87 to 173 atoms): 20 to 29 s each on one H100.", "r²SCAN transmission in our DFT code, 2 runs (131 to 261 atoms): 192 to 691 s each on one H100.", "PBEsol transmission in our DFT code, 2 runs (131 to 261 atoms): 194 to 618 s each on one H100.", "LAK transmission in our DFT code, 2 runs (131 to 261 atoms): 216 to 792 s each on one H100.", "transmission in our DFT code, with no result as it passed its time limit: 7,204 s on one H100.", "PBEsol+SOC transmission in our DFT code, in which at least one calculation stopped for want of memory: 444 s on 32 vCPUs (AMD EPYC).", "PBEsol+SOC transmission in our DFT code, 4 runs (65 to 261 atoms): 184 to 8,086 s each on one H100.", "r²SCAN transmission in our DFT code, 2 runs (65 to 66 atoms): 792 to 2,827 s each on 16 vCPUs (AMD EPYC, Intel Xeon).", "PBEsol transmission in our DFT code, 2 runs (65 to 66 atoms): 1,439 to 2,569 s each on 16 vCPUs (Intel Xeon).", "LAK transmission in our DFT code, 2 runs (65 to 66 atoms): 1,967 to 3,452 s each on 16 vCPUs (Intel Xeon).", "r²SCAN relaxation of a bicrystal and its third vector, in our DFT code, 4 runs (34 to 69 atoms): 65 to 558 s each on 16 vCPUs (AMD EPYC 9755, Intel Xeon, Intel Xeon 6975P-C)."]}